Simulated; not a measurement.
{"formula": "Hf8NiIr3", "space_group": "C222", "property": "Mössbauer parameters", "of": {"nucleus": "193Ir"}, "method": {"name": "r²SCAN", "program": "dft", "known_error": "These runs use's own PAW data, which differ from the ground state's."}, "notes": ["Spin–orbit coupling is left out, which can move the gradients at and beside Hf and Ir. In our tests it moved some heavy elements' by next to nothing, and Bi's in Bi₂Se₃ by over half."], "values": {"sites": {"Ir1": {"isomer_shift_mm_per_s": 2.66, "quadrupole_splitting_mm_per_s": 0.5, "Vzz_1e21_V_per_m2": 3.16, "asymmetry": 0.46, "Vzz_axis": "along c"}, "Ir2": {"isomer_shift_mm_per_s": 2.3, "quadrupole_splitting_mm_per_s": -3.2, "Vzz_1e21_V_per_m2": -20.8, "asymmetry": 0.08, "Vzz_axis": "along a (towards a neighbouring Ir)"}, "Ir3": {"isomer_shift_mm_per_s": 2.33, "quadrupole_splitting_mm_per_s": -3.05, "Vzz_1e21_V_per_m2": -19.8, "asymmetry": 0.03, "Vzz_axis": "along a (towards a neighbouring Ir)"}}, "mean_isomer_shift_mm_per_s": 2.43}, "structure": {"cell": {"a": 5.63, "b": 9.129, "c": 9.04}, "sites": [["Hf", "4k", 0.25, 0.25, 0.0744], ["Hf", "4k", 0.25, 0.25, 0.4228], ["Hf", "8l", 0.2465, 0.0782, 0.7517], ["Ni", "2a", 0, 0, 0], ["Ir", "2b", 0, 0.5, 0], ["Ir", "2c", 0.5, 0, 0.5], ["Ir", "2d", 0, 0, 0.5]], "relaxed_in": "r²SCAN", "starting_structure": "a calculated one, made by putting other elements into a structure from the Materials Project or the Crystallography Open Database and relaxing it with the learned potential PET-OMat"}, "ground_state": {"method": "r²SCAN", "program": "dft", "energy_above_hull_meV_per_atom": 57, "magnetic_order": "none"}, "notes_on_the_results": {"notes": ["The parameters are for atoms at rest. Velocities are for the γ ray of 73 keV. The splitting has the sign of eQVzz, for the ground level's tabulated quadrupole moment Q of +751 mb (Stone, IAEA, INDC(NDS)-0833, 2021). A site's number counts its element's sites in the structure's order.", "By Löwdin's projections in the DFT code, Ir1's d orbitals hold 7.96 electrons, and dxy + dx²−y² − (dxz + dyz)/2 − dz² is −0.02, with z along the axis of Vzz; Ir2's d orbitals hold 7.94 electrons, and dxy + dx²−y² − (dxz + dyz)/2 − dz² is +0.02, with z along the axis of Vzz; Ir3's d orbitals hold 7.95 electrons, and dxy + dx²−y² − (dxz + dyz)/2 − dz² is +0.03, with z along the axis of Vzz. These counts move charge from anions to cations, so they compare only between sites with like neighbours, and to about 0.03 electron. A positive imbalance makes Vzz more positive, but uneven p orbitals, which aren't counted, often outweigh it.", "The isomer shift is against Ir metal, from the density at the nucleus by a straight line that is fitted to the measured shifts of 7 sites. So few sites make the known error itself unsure, and five of them are complex ions, which we calculated in salts of our own choice."]}, "run_times": {"this_property": ["r²SCAN single point with electric field gradients (12 atoms, 864 k-points): 3.8 min on 4 vCPUs (Intel Xeon).", "r²SCAN single point with electric field gradients on a coarser k-mesh as a check (12 atoms, 384 k-points): 69 s on 4 vCPUs (Intel Xeon).", "r²SCAN single point (12 atoms, 384 k-points): 28 s on 16 vCPUs (AMD EPYC).", "Together these used 27 vCPU-minutes."]}}